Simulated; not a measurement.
{"formula": "Pb4SeBr6", "space_group": "Imm2", "property": "lattice thermal conductivity", "of": {"temperature_K": 300}, "method": {"name": "harmonic phonons by finite displacements in r²SCAN+rVV10", "program": "Our DFT code for the forces and phonopy 4.13 for the interpolation, with our own scripts for the force constants and sums", "known_error": "In our tests of r²SCAN, 11 of 136 crystals with a measured structure had an imaginary mode, and in 7 crystals whose lowest mode was at 20i to 73i cm⁻¹, VASP's lay within 9 cm⁻¹ of it."}, "notes": ["Wavevectors q are in the reciprocal axes of the conventional cell.", "The vibrations are calculated without spin–orbit coupling, which can shift them with such heavy atoms.", "The remaining notes are on the crystal's structure and ground state.", "Without spin–orbit coupling, the gap in r²SCAN+rVV10 of a halide of Tl or Pb is typically about 10% too narrow.", "With spin–orbit coupling a gap in r²SCAN+rVV10 is usually too narrow, so it needn't be nearer the real one than the gap without."], "caution": "Some of these results are doubtful; see the notes after them.", "values": {"conductivity_W_per_m_K": null}, "structure": {"cell": {"a": 4.332, "b": 15.765, "c": 9.859}, "sites": [["Pb", "2a", 0, 0, 0], ["Pb", "2b", 0, 0.5, 0.0315], ["Pb", "4d", 0, 0.2452, 0.7776], ["Se", "2a", 0, 0, 0.7147], ["Br", "4d", 0, 0.1189, 0.2949], ["Br", "4d", 0, 0.3102, 0.078], ["Br", "4d", 0, 0.3629, 0.4687]], "relaxed_in": "r²SCAN+rVV10", "starting_structure": "a calculated one from the Materials Project"}, "ground_state": {"method": "r²SCAN+rVV10", "program": "our DFT code", "energy_above_hull_meV_per_atom": 28, "magnetic_order": "none"}, "notes_on_the_results": {"notes": ["No conductivity was calculated, since the Boltzmann equation needs every phonon to be real.", "There are imaginary modes at 5 of the 5 wavevectors that were calculated. The lowest calculated mode is 30i cm⁻¹ at q = (1/2, 0, 1/2). It has 54% of its kinetic energy on Pb and 37% on Se, and moves the atoms mostly along b. Se moves furthest. So the crystal would distort at 0 K, unless zero-point motion prevents it. Heat can make such a structure stable, which harmonic phonons can't show."]}, "run_times": {"this_property": ["Our DFT code, r²SCAN+rVV10 single point (11 atoms, 96 k-points): 23 s on 4 vCPUs (AMD EPYC).", "Our DFT code, r²SCAN+rVV10 single point, 90 runs: from 11 s (11 atoms, 96 k-points) to 33 s (22 atoms, 48 k-points) on 16 vCPUs, summing to 32 min.", "Our DFT code, r²SCAN DFPT permittivity and Born charges with their ground state (11 atoms, 60 k-points, further k-points of its own for the field's response): 33 s on 16 vCPUs (AMD EPYC).", "phonopy, phonon spectrum and thermal properties from given force constants (11 atoms): 3 s on 4 vCPUs (AMD EPYC).", "phonopy, phonon density of states from given force constants (11 atoms): 2 s on 4 vCPUs (AMD EPYC).", "Together these used 8.7 vCPU-hours."]}}